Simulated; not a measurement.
{"formula": "Rb2NiAs2", "space_group": "Cmcm", "property": "Bader charges", "method": {"name": "r²SCAN+rVV10, with Bader's analysis of the density", "program": "our DFT code", "known_error": "In our tests on over 100 crystals, our DFT code's and VASP's mean charges of an element differed by 0.01 e in the median, and by about 0.3 e at most, in perchlorates, where our DFT code's match a calculation with all the electrons."}, "notes": ["A Bader charge is not an oxidation state: in a salt it's usually smaller, and in an alloy it also counts how the atoms share the space.", "Our own script averages the atoms' charges, and gives any maximum of the density on a bond between two like atoms of a non-metal or metalloid to those atoms."], "caution": "The crystal's structure or ground state is in some doubt; see the notes after the results.", "structure": {"cell": {"a": 6.802, "b": 14.059, "c": 5.885}, "sites": [["Rb", "4c", 0, 0.2085, 0.25], ["Rb", "4c", 0, 0.5952, 0.25], ["Ni", "4a", 0, 0, 0], ["As", "8g", 0.1776, 0.9031, 0.25]], "relaxed_in": "r²SCAN+rVV10", "starting_structure": "a calculated one from the Materials Project"}, "values": {"mean_charges_e": {"Rb": 0.74, "Ni": 0.0, "As": -0.74}, "mean_basin_volumes_Å3": {"Rb": 28.5, "Ni": 15.9, "As": 33.9}}, "ground_state": {"method": "r²SCAN+rVV10", "program": "our DFT code", "energy_above_hull_meV_per_atom": 0, "magnetic_order": "none"}, "notes_on_the_results": {"notes": ["The remaining notes are on the crystal's structure and ground state.", "In r²SCAN+rVV10, a gap as narrow as this crystal's is often half the real one, or less."]}, "run_times": {"this_property": ["Our DFT code, r²SCAN+rVV10 single point with Bader charges (10 atoms, 160 k-points): 37 s on 4 vCPUs (Intel Xeon)."]}}